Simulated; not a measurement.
{"material": "amorphous Al₀.₆Hf₀.₄O₁.₄₆N₀.₁₆ on GaN", "family": "amorphous insulators on GaN and silicon carbide", "design": {"channel": "GaN", "host": "Al", "guest": "Hf", "share": 0.4, "nitrogen": 0.1}, "what": "one periodic stack of amorphous Al₀.₆Hf₀.₄O₁.₄₆N₀.₁₆ and GaN(0001), with two interfaces", "formula": "Al27Ga120Hf18H18N127O75", "method": "Quenched from the melt with the learned potential PET-MAD, and partly relaxed in r²SCAN with the channel's inner planes held. The barriers use this stack's line-up, HSE06 edges for the channel, and dielectric-dependent PBE0 edges for the vibrating glass. The channel is two mirrored halves, whose backs are capped with hydrogen and face each other across a gap.", "check_against_measurements": {"summary": "Barriers for holes were compared with 18 photoemission values from three groups, mostly of simple oxides on GaN. A change of insulator within one group's values was 0.63 eV off, against 1.03 eV for predicting no change, but among the metal oxides alone it was hardly better than predicting no change. Barriers for electrons failed the same check (1.6 eV off, no better than no change), and oxynitrides, the interface's own dipole and the other properties are unchecked.", "properties": {"barrier for holes": {"bar": "missed, with an error in a change of 0.63 eV, where 0.5 was allowed and predicting no change gives 1.03", "least_change_taken_as_resolved": "0.65 eV"}}, "failed": {"barrier for electrons": "an error in a change of 1.63 eV, against a bar of 0.50 and 1.60 for predicting no change"}}, "known_limit": "Against 12 measured cases on GaN and SiC, ten of this method's conduction edges were within about 0.8 eV, as often high as low. MgO's was about 3 eV too low, and that of an oxide of Al and Ti 1.5 eV too high. So a change in the barrier for electrons between insulators was no better than predicting none.", "caveats": ["By our own rule, a cell is partly crystallised if its cations' strongest Bragg peak is over half a perfect crystal's. Glassy ones have 0.15 to 0.4 of it, and some lie between.", "The hybrid's gaps of these glasses can miss those of real films by about 2 eV either way. Silica's is 9.9 eV against a measured 8.9 (Afanas'ev and Stesmans, 2000), and MgO's barriers on GaN are 2.3 eV for holes and 0.1 for electrons, against a measured 1.2 and 2.8 (Supardan and colleagues, 2019)."], "against_photoemission": "This very pair wasn't compared. In the check's Al₂O₃ on GaN, the insulator's conduction edge over the channel's valence edge is 0.13 eV above the median of 3 series of measurements (whose values span 0.8 eV), and the barrier for holes is within 0.1 eV of the median of 2 series of measurements (whose values span 0.8 eV). In the check's Al₀.₆₄Ti₀.₃₆O₁.₆₈ on GaN, the insulator's conduction edge over the channel's valence edge is 1.55 eV above one group's measured value, and the barrier for holes is 0.66 eV above one group's measured value. Nitrogen moves the valence edge, and this design may miss by another amount.", "quench_ps": 13.8, "partly_crystallised": false, "strongest_bragg_peak_of_the_cations": 0.218, "barriers_ev": {"electrons": 1.931, "holes": 1.031}, "r2scan_gap_at_one_k_point_ev": 2.003, "largest_force_left_ev_angstrom": 0.182, "structure_from_learned_potential": {"lattice_angstrom": [[9.567, 5.524, 0.0], [-9.567, 5.524, 0.0], [0.0, 0.0, 45.764]], "sites_fractional": [["Ga", 0.0065, 0.5019, 0.6131], ["Ga", 0.1674, 0.8332, 0.614], ["Ga", 0.9981, 0.9996, 0.6101], ["Ga", 0.1653, 0.3308, 0.6125], ["Ga", 0.3392, 0.6715, 0.613], ["Ga", 0.3321, 0.1657, 0.6142], ["Ga", 0.5037, 0.5001, 0.6119], ["Ga", 0.6684, 0.8329, 0.612], ["Ga", 0.5108, 0.005, 0.6173], ["Ga", 0.67, 0.3368, 0.6115], ["Ga", 0.8357, 0.6663, 0.6101], ["Ga", 0.8402, 0.1753, 0.6142], ["N", 0.1718, 0.669, 0.5988], ["N", 0.3394, 0.0014, 0.6019], ["N", 0.168, 0.1658, 0.5985], ["N", 0.3347, 0.5004, 0.6004], ["N", 0.5043, 0.8386, 0.5995], ["N", 0.499, 0.3301, 0.5987], ["N", 0.6674, 0.6666, 0.5976], ["N", 0.8324, 0.0044, 0.5992], ["N", 0.6706, 0.1694, 0.5996], ["N", 0.8393, 0.5008, 0.5985], ["N", 0.0025, 0.8345, 0.5982], ["N", 0.0039, 0.336, 0.598], ["Ga", 0.1672, 0.6669, 0.5565], ["Ga", 0.335, 0.0003, 0.5578], ["Ga", 0.1676, 0.167, 0.556], ["Ga", 0.3333, 0.5002, 0.5567], ["Ga", 0.5004, 0.8348, 0.5568], ["Ga", 0.4995, 0.3323, 0.5562], ["Ga", 0.6664, 0.6667, 0.5556], ["Ga", 0.8327, 0.0012, 0.5562], ["Ga", 0.6668, 0.1661, 0.5569], ["Ga", 0.8345, 0.4996, 0.5559], ["Ga", 0.0011, 0.8334, 0.5558], ["Ga", 1.0, 0.3334, 0.5561], ["N", 0.0, 0.5, 0.5424], ["N", 0.1667, 0.8333, 0.5424], ["N", 0.0, 0.0, 0.5424], ["N", 0.1667, 0.3333, 0.5424], ["N", 0.3333, 0.6667, 0.5424], ["N", 0.3333, 0.1667, 0.5424], ["N", 0.5, 0.5, 0.5424], ["N", 0.6667, 0.8333, 0.5424], ["N", 0.5, 0.0, 0.5424], ["N", 0.6667, 0.3333, 0.5424], ["N", 0.8333, 0.6667, 0.5424], ["N", 0.8333, 0.1667, 0.5424], ["Ga", 0.0, 0.5, 0.4996], ["Ga", 0.1667, 0.8333, 0.4996], ["Ga", 0.0, 0.0, 0.4996], ["Ga", 0.1667, 0.3333, 0.4996], ["Ga", 0.3333, 0.6667, 0.4996], ["Ga", 0.3333, 0.1667, 0.4996], ["Ga", 0.5, 0.5, 0.4996], ["Ga", 0.6667, 0.8333, 0.4996], ["Ga", 0.5, 0.0, 0.4996], ["Ga", 0.6667, 0.3333, 0.4996], ["Ga", 0.8333, 0.6667, 0.4996], ["Ga", 0.8333, 0.1667, 0.4996], ["N", 0.1667, 0.6667, 0.4856], ["N", 0.3333, 1.0, 0.4856], ["N", 0.1667, 0.1667, 0.4856], ["N", 0.3333, 0.5, 0.4856], ["N", 0.5, 0.8333, 0.4856], ["N", 0.5, 0.3333, 0.4856], ["N", 0.6667, 0.6667, 0.4856], ["N", 0.8333, 1.0, 0.4856], ["N", 0.6667, 0.1667, 0.4856], ["N", 0.8333, 0.5, 0.4856], ["N", 0.0, 0.8333, 0.4856], ["N", 1.0, 0.3333, 0.4856], ["Ga", 0.1667, 0.6667, 0.4428], ["Ga", 0.3333, 1.0, 0.4428], ["Ga", 0.1667, 0.1667, 0.4428], ["Ga", 0.3333, 0.5, 0.4428], ["Ga", 0.5, 0.8333, 0.4428], ["Ga", 0.5, 0.3333, 0.4428], ["Ga", 0.6667, 0.6667, 0.4428], ["Ga", 0.8333, 1.0, 0.4428], ["Ga", 0.6667, 0.1667, 0.4428], ["Ga", 0.8333, 0.5, 0.4428], ["Ga", 0.0, 0.8333, 0.4428], ["Ga", 1.0, 0.3333, 0.4428], ["N", 0.0, 0.5, 0.4288], ["N", 0.1667, 0.8333, 0.4288], ["N", 0.0, 0.0, 0.4288], ["N", 0.1667, 0.3333, 0.4288], ["N", 0.3333, 0.6667, 0.4288], ["N", 0.3333, 0.1667, 0.4288], ["N", 0.5, 0.5, 0.4288], ["N", 0.6667, 0.8333, 0.4288], ["N", 0.5, 0.0, 0.4288], ["N", 0.6667, 0.3333, 0.4288], ["N", 0.8333, 0.6667, 0.4288], ["N", 0.8333, 0.1667, 0.4288], ["Ga", 0.0, 0.5, 0.3861], ["Ga", 0.1667, 0.8333, 0.3861], ["Ga", 0.0, 0.0, 0.3861], ["Ga", 0.1667, 0.3333, 0.3861], ["Ga", 0.3333, 0.6667, 0.3861], ["Ga", 0.3333, 0.1667, 0.3861], ["Ga", 0.5, 0.5, 0.3861], ["Ga", 0.6667, 0.8333, 0.3861], ["Ga", 0.5, 0.0, 0.3861], ["Ga", 0.6667, 0.3333, 0.3861], ["Ga", 0.8333, 0.6667, 0.3861], ["Ga", 0.8333, 0.1667, 0.3861], ["N", 0.1667, 0.6667, 0.3721], ["N", 0.3333, 1.0, 0.3721], ["N", 0.1667, 0.1667, 0.3721], ["N", 0.3333, 0.5, 0.3721], ["N", 0.5, 0.8333, 0.3721], ["N", 0.5, 0.3333, 0.3721], ["N", 0.6667, 0.6667, 0.3721], ["N", 0.8333, 1.0, 0.3721], ["N", 0.6667, 0.1667, 0.3721], ["N", 0.8333, 0.5, 0.3721], ["N", 0.0, 0.8333, 0.3721], ["N", 1.0, 0.3333, 0.3721], ["H", 0.3333, 1.0, 0.3498], ["H", 0.1667, 0.1667, 0.3498], ["H", 0.3333, 0.5, 0.3498], ["H", 0.5, 0.8333, 0.3498], ["H", 0.6667, 0.6667, 0.3498], ["H", 0.6667, 0.1667, 0.3498], ["H", 0.8333, 0.5, 0.3498], ["H", 0.0, 0.8333, 0.3498], ["H", 1.0, 0.3333, 0.3498], ["Ga", 0.9979, 0.4962, 0.0002], ["Ga", 0.1662, 0.8287, 0.9985], ["Ga", 0.0063, 0.004, 0.0019], ["Ga", 0.1693, 0.3349, 0.0014], ["Ga", 0.3323, 0.668, 0.9992], ["Ga", 0.3431, 0.1731, 0.9986], ["Ga", 0.5031, 0.5052, 0.0014], ["Ga", 0.6691, 0.831, 0.002], ["Ga", 0.4966, 0.9952, 0.9987], ["Ga", 0.6698, 0.3325, 0.001], ["Ga", 0.834, 0.6663, 0.9977], ["Ga", 0.8317, 0.1615, 0.0005], ["N", 0.1654, 0.6635, 0.0141], ["N", 0.3324, 0.9984, 0.0126], ["N", 0.1729, 0.1694, 0.0146], ["N", 0.3338, 0.5029, 0.0144], ["N", 0.5005, 0.8321, 0.0133], ["N", 0.5064, 0.3391, 0.0145], ["N", 0.6716, 0.6669, 0.0151], ["N", 0.8367, 0.9995, 0.015], ["N", 0.6645, 0.1614, 0.0137], ["N", 0.8335, 0.5005, 0.0141], ["N", 0.0022, 0.8334, 0.0127], ["N", 0.9984, 0.3291, 0.0134], ["Ga", 0.1667, 0.6664, 0.0566], ["Ga", 0.3329, 0.9997, 0.0559], ["Ga", 0.1681, 0.1672, 0.0569], ["Ga", 0.3337, 0.5009, 0.0569], ["Ga", 0.4997, 0.8332, 0.0565], ["Ga", 0.5007, 0.334, 0.0568], ["Ga", 0.668, 0.6664, 0.0571], ["Ga", 0.834, 0.0002, 0.0573], ["Ga", 0.6661, 0.1656, 0.0566], ["Ga", 0.8332, 0.5006, 0.0565], ["Ga", 0.0001, 0.8325, 0.0561], ["Ga", 0.9997, 0.3329, 0.0567], ["N", 0.0, 0.5, 0.0707], ["N", 0.1667, 0.8333, 0.0707], ["N", 0.0, 0.0, 0.0707], ["N", 0.1667, 0.3333, 0.0707], ["N", 0.3333, 0.6667, 0.0707], ["N", 0.3333, 0.1667, 0.0707], ["N", 0.5, 0.5, 0.0707], ["N", 0.6667, 0.8333, 0.0707], ["N", 0.5, 0.0, 0.0707], ["N", 0.6667, 0.3333, 0.0707], ["N", 0.8333, 0.6667, 0.0707], ["N", 0.8333, 0.1667, 0.0707], ["Ga", 0.0, 0.5, 0.1135], ["Ga", 0.1667, 0.8333, 0.1135], ["Ga", 0.0, 0.0, 0.1135], ["Ga", 0.1667, 0.3333, 0.1135], ["Ga", 0.3333, 0.6667, 0.1135], ["Ga", 0.3333, 0.1667, 0.1135], ["Ga", 0.5, 0.5, 0.1135], ["Ga", 0.6667, 0.8333, 0.1135], ["Ga", 0.5, 0.0, 0.1135], ["Ga", 0.6667, 0.3333, 0.1135], ["Ga", 0.8333, 0.6667, 0.1135], ["Ga", 0.8333, 0.1667, 0.1135], ["N", 0.1667, 0.6667, 0.1275], ["N", 0.3333, 1.0, 0.1275], ["N", 0.1667, 0.1667, 0.1275], ["N", 0.3333, 0.5, 0.1275], ["N", 0.5, 0.8333, 0.1275], ["N", 0.5, 0.3333, 0.1275], ["N", 0.6667, 0.6667, 0.1275], ["N", 0.8333, 1.0, 0.1275], ["N", 0.6667, 0.1667, 0.1275], ["N", 0.8333, 0.5, 0.1275], ["N", 0.0, 0.8333, 0.1275], ["N", 1.0, 0.3333, 0.1275], ["Ga", 0.1667, 0.6667, 0.1703], ["Ga", 0.3333, 1.0, 0.1703], ["Ga", 0.1667, 0.1667, 0.1703], ["Ga", 0.3333, 0.5, 0.1703], ["Ga", 0.5, 0.8333, 0.1703], ["Ga", 0.5, 0.3333, 0.1703], ["Ga", 0.6667, 0.6667, 0.1703], ["Ga", 0.8333, 1.0, 0.1703], ["Ga", 0.6667, 0.1667, 0.1703], ["Ga", 0.8333, 0.5, 0.1703], ["Ga", 0.0, 0.8333, 0.1703], ["Ga", 1.0, 0.3333, 0.1703], ["N", 0.0, 0.5, 0.1842], ["N", 0.1667, 0.8333, 0.1842], ["N", 0.0, 0.0, 0.1842], ["N", 0.1667, 0.3333, 0.1842], ["N", 0.3333, 0.6667, 0.1842], ["N", 0.3333, 0.1667, 0.1842], ["N", 0.5, 0.5, 0.1842], ["N", 0.6667, 0.8333, 0.1842], ["N", 0.5, 0.0, 0.1842], ["N", 0.6667, 0.3333, 0.1842], ["N", 0.8333, 0.6667, 0.1842], ["N", 0.8333, 0.1667, 0.1842], ["Ga", 0.0, 0.5, 0.227], ["Ga", 0.1667, 0.8333, 0.227], ["Ga", 0.0, 0.0, 0.227], ["Ga", 0.1667, 0.3333, 0.227], ["Ga", 0.3333, 0.6667, 0.227], ["Ga", 0.3333, 0.1667, 0.227], ["Ga", 0.5, 0.5, 0.227], ["Ga", 0.6667, 0.8333, 0.227], ["Ga", 0.5, 0.0, 0.227], ["Ga", 0.6667, 0.3333, 0.227], ["Ga", 0.8333, 0.6667, 0.227], ["Ga", 0.8333, 0.1667, 0.227], ["N", 0.1667, 0.6667, 0.241], ["N", 0.3333, 1.0, 0.241], ["N", 0.1667, 0.1667, 0.241], ["N", 0.3333, 0.5, 0.241], ["N", 0.5, 0.8333, 0.241], ["N", 0.5, 0.3333, 0.241], ["N", 0.6667, 0.6667, 0.241], ["N", 0.8333, 1.0, 0.241], ["N", 0.6667, 0.1667, 0.241], ["N", 0.8333, 0.5, 0.241], ["N", 0.0, 0.8333, 0.241], ["N", 1.0, 0.3333, 0.241], ["H", 0.3333, 1.0, 0.2633], ["H", 0.1667, 0.1667, 0.2633], ["H", 0.3333, 0.5, 0.2633], ["H", 0.5, 0.8333, 0.2633], ["H", 0.6667, 0.6667, 0.2633], ["H", 0.6667, 0.1667, 0.2633], ["H", 0.8333, 0.5, 0.2633], ["H", 0.0, 0.8333, 0.2633], ["H", 1.0, 0.3333, 0.2633], ["O", 0.7543, 0.6352, 0.7006], ["O", 0.5703, 0.6594, 0.8216], ["O", 0.3245, 0.6609, 0.9579], ["O", 0.2789, 0.3094, 0.6987], ["O", 0.5957, 0.1444, 0.8481], ["O", 0.1973, 0.349, 0.9602], ["Al", 0.4997, 0.1243, 0.8805], ["O", 0.2411, 0.5908, 0.8479], ["O", 0.7427, 0.6786, 0.8884], ["Al", 0.0118, 0.0108, 0.832], ["Al", 0.5164, 0.8674, 0.8733], ["O", 0.7458, 0.2692, 0.704], ["Al", 0.1883, 0.1875, 0.9481], ["O", 0.5191, 0.4772, 0.6514], ["O", 0.974, 0.0365, 0.7531], ["O", 0.0456, 0.5046, 0.6528], ["Al", 0.8467, 0.9926, 0.9467], ["O", 0.3934, 0.7391, 0.8973], ["O", 0.6835, 0.7092, 0.7575], ["O", 0.818, 0.9041, 0.9138], ["Al", 0.2383, 0.3265, 0.8894], ["O", 0.8004, 0.1179, 0.9597], ["O", 0.5552, 0.3899, 0.6982], ["Al", 0.6072, 0.5263, 0.8224], ["O", 0.0954, 0.7022, 0.7151], ["O", 0.5709, 0.9151, 0.7447], ["N", 0.6004, 0.4002, 0.8532], ["O", 0.7289, 0.8771, 0.7049], ["O", 0.3339, 0.4875, 0.9092], ["Al", 0.0497, 0.8221, 0.7279], ["O", 0.5868, 0.4703, 0.9199], ["Hf", 0.4641, 0.2308, 0.774], ["O", 0.9667, 0.479, 0.9607], ["O", 0.9469, 0.7529, 0.7595], ["O", 0.7044, 0.9423, 0.7939], ["Al", 0.8251, 0.8563, 0.8766], ["O", 0.0285, 0.9676, 0.8696], ["Hf", 0.3667, 0.892, 0.7436], ["O", 0.9934, 0.1933, 0.7006], ["O", 0.2016, 0.9505, 0.7474], ["O", 0.8574, 0.2295, 0.6539], ["Hf", 0.9835, 0.6255, 0.9365], ["O", 0.9394, 0.4613, 0.7522], ["Al", 0.2707, 0.3775, 0.7734], ["Al", 0.4137, 0.3339, 0.6748], ["O", 0.127, 0.2927, 0.6522], ["O", 0.976, 0.9862, 0.6505], ["O", 0.5244, 0.9949, 0.8995], ["Al", 0.1046, 0.5633, 0.7366], ["O", 0.2473, 0.6847, 0.7608], ["Hf", 0.5955, 0.543, 0.7312], ["N", 0.2829, 0.3164, 0.8517], ["Al", 0.027, 0.3514, 0.674], ["O", 0.3988, 0.471, 0.7472], ["Al", 0.6854, 0.4951, 0.8875], ["Al", 0.1251, 0.0351, 0.7685], ["O", 0.2465, 0.4802, 0.8002], ["Al", 0.4705, 0.026, 0.8211], ["Hf", 0.7541, 0.3093, 0.7451], ["Hf", 0.3247, 0.8306, 0.929], ["O", 0.6483, 0.2946, 0.9608], ["O", 0.8501, 0.8427, 0.8321], ["Al", 0.6356, 0.0409, 0.7756], ["O", 0.0111, 0.162, 0.824], ["Al", 0.3386, 0.5141, 0.947], ["O", 0.0172, 0.9221, 0.7015], ["Hf", 0.9573, 0.7331, 0.8006], ["O", 0.5698, 0.0322, 0.657], ["Al", 0.1915, 0.0313, 0.8891], ["Hf", 0.7241, 0.3395, 0.8268], ["Hf", 0.2844, 0.6918, 0.8091], ["Hf", 0.1896, 0.6827, 0.6767], ["Al", 0.687, 0.834, 0.8238], ["N", 0.353, 0.2077, 0.9588], ["O", 0.4752, 0.3807, 0.8038], ["O", 0.1504, 0.8067, 0.6532], ["Hf", 0.1138, 0.1319, 0.6788], ["O", 0.262, 0.2086, 0.7715], ["O", 0.3056, 0.1765, 0.6553], ["N", 0.104, 0.3724, 0.8815], ["O", 0.5545, 0.2295, 0.9108], ["Hf", 0.8346, 0.816, 0.6762], ["O", 0.1143, 0.7054, 0.8105], ["Al", 0.6979, 0.2057, 0.6687], ["O", 0.668, 0.8114, 0.6524], ["O", 0.8025, 0.2163, 0.905], ["Hf", 0.69, 0.6811, 0.9344], ["O", 0.3635, 0.7032, 0.6536], ["O", 0.8463, 0.5086, 0.901], ["O", 0.4838, 0.1057, 0.7445], ["O", 0.436, 0.9181, 0.789], ["O", 0.7049, 0.8396, 0.9625], ["O", 0.0184, 0.0518, 0.961], ["O", 0.079, 0.9541, 0.8034], ["O", 0.9003, 0.3794, 0.8448], ["Hf", 0.7495, 0.9009, 0.7491], ["O", 0.4675, 0.6152, 0.7028], ["Al", 0.4057, 0.2643, 0.8396], ["O", 0.6296, 0.402, 0.7537], ["Al", 0.5169, 0.3117, 0.9399], ["N", 0.8375, 0.6686, 0.956], ["O", 0.3474, 0.1178, 0.8678], ["O", 0.8141, 0.6523, 0.65], ["O", 0.2322, 0.9177, 0.9076], ["O", 0.4254, 0.8672, 0.8411], ["Al", 0.2453, 0.5727, 0.8871], ["Al", 0.9807, 0.1954, 0.7395], ["Al", 0.2911, 0.463, 0.7155], ["O", 0.6787, 0.3463, 0.6525], ["O", 0.4819, 0.9754, 0.9568], ["O", 0.3883, 0.1247, 0.8133], ["O", 0.3713, 0.8274, 0.7025], ["O", 0.1222, 0.6053, 0.9075], ["N", 0.6519, 0.2094, 0.7903], ["N", 0.152, 0.4974, 0.7029], ["Al", 0.6819, 0.4992, 0.6701], ["O", 0.1586, 0.7852, 0.9583], ["O", 0.1317, 0.3448, 0.7498], ["Hf", 0.1392, 0.3589, 0.8365], ["O", 0.1895, 0.1719, 0.9096], ["Hf", 0.5263, 0.7993, 0.684], ["Hf", 0.6554, 0.1433, 0.9347], ["Hf", 0.9367, 0.3918, 0.8876], ["O", 0.7795, 0.55, 0.8115], ["O", 0.8079, 0.1472, 0.7523], ["O", 0.5045, 0.5554, 0.9619], ["O", 0.6777, 0.8825, 0.8616]]}, "structure_after_r2scan": {"lattice_angstrom": [[9.567, 5.524, 0.0], [-9.567, 5.524, 0.0], [0.0, 0.0, 45.764]], "sites_fractional": [["Ga", 0.0048, 0.502, 0.6134], ["Ga", 0.165, 0.8317, 0.6142], ["Ga", 0.9961, 0.9986, 0.6107], ["Ga", 0.1624, 0.3296, 0.6126], ["Ga", 0.3364, 0.6705, 0.6139], ["Ga", 0.3295, 0.1642, 0.614], ["Ga", 0.5017, 0.4993, 0.6119], ["Ga", 0.6665, 0.8324, 0.6122], ["Ga", 0.508, 0.0025, 0.6166], ["Ga", 0.668, 0.3365, 0.6114], ["Ga", 0.834, 0.6661, 0.6108], ["Ga", 0.8385, 0.175, 0.614], ["N", 0.1701, 0.6684, 0.599], ["N", 0.3372, 0.0002, 0.6018], ["N", 0.1656, 0.1648, 0.5986], ["N", 0.3325, 0.4995, 0.6006], ["N", 0.5019, 0.8364, 0.5995], ["N", 0.4968, 0.3292, 0.5986], ["N", 0.666, 0.6662, 0.5978], ["N", 0.8309, 0.0039, 0.5992], ["N", 0.6686, 0.1687, 0.5995], ["N", 0.8377, 0.501, 0.5987], ["N", 0.0005, 0.8339, 0.5984], ["N", 0.002, 0.336, 0.598], ["Ga", 0.1671, 0.6668, 0.5567], ["Ga", 0.3345, 0.0, 0.5578], ["Ga", 0.1671, 0.1668, 0.5561], ["Ga", 0.3328, 0.5003, 0.557], ["Ga", 0.5, 0.8343, 0.5568], ["Ga", 0.4992, 0.3322, 0.5562], ["Ga", 0.6664, 0.6668, 0.5558], ["Ga", 0.8326, 0.0011, 0.5564], ["Ga", 0.6667, 0.1661, 0.5569], ["Ga", 0.8346, 0.5, 0.5561], ["Ga", 0.0007, 0.8333, 0.5561], ["Ga", 0.9999, 0.3337, 0.5561], ["N", 0.0, 0.5, 0.5424], ["N", 0.1667, 0.8333, 0.5424], ["N", 0.0, 0.0, 0.5424], ["N", 0.1667, 0.3333, 0.5424], ["N", 0.3333, 0.6667, 0.5424], ["N", 0.3333, 0.1667, 0.5424], ["N", 0.5, 0.5, 0.5424], ["N", 0.6667, 0.8333, 0.5424], ["N", 0.5, 0.0, 0.5424], ["N", 0.6667, 0.3333, 0.5424], ["N", 0.8333, 0.6667, 0.5424], ["N", 0.8333, 0.1667, 0.5424], ["Ga", 0.0, 0.5, 0.4996], ["Ga", 0.1667, 0.8333, 0.4996], ["Ga", 0.0, 0.0, 0.4996], ["Ga", 0.1667, 0.3333, 0.4996], ["Ga", 0.3333, 0.6667, 0.4996], ["Ga", 0.3333, 0.1667, 0.4996], ["Ga", 0.5, 0.5, 0.4996], ["Ga", 0.6667, 0.8333, 0.4996], ["Ga", 0.5, 0.0, 0.4996], ["Ga", 0.6667, 0.3333, 0.4996], ["Ga", 0.8333, 0.6667, 0.4996], ["Ga", 0.8333, 0.1667, 0.4996], ["N", 0.1667, 0.6667, 0.4856], ["N", 0.3333, 1.0, 0.4856], ["N", 0.1667, 0.1667, 0.4856], ["N", 0.3333, 0.5, 0.4856], ["N", 0.5, 0.8333, 0.4856], ["N", 0.5, 0.3333, 0.4856], ["N", 0.6667, 0.6667, 0.4856], ["N", 0.8333, 1.0, 0.4856], ["N", 0.6667, 0.1667, 0.4856], ["N", 0.8333, 0.5, 0.4856], ["N", 0.0, 0.8333, 0.4856], ["N", 1.0, 0.3333, 0.4856], ["Ga", 0.1667, 0.6667, 0.4428], ["Ga", 0.3333, 1.0, 0.4428], ["Ga", 0.1667, 0.1667, 0.4428], ["Ga", 0.3333, 0.5, 0.4428], ["Ga", 0.5, 0.8333, 0.4428], ["Ga", 0.5, 0.3333, 0.4428], ["Ga", 0.6667, 0.6667, 0.4428], ["Ga", 0.8333, 1.0, 0.4428], ["Ga", 0.6667, 0.1667, 0.4428], ["Ga", 0.8333, 0.5, 0.4428], ["Ga", 0.0, 0.8333, 0.4428], ["Ga", 1.0, 0.3333, 0.4428], ["N", 0.0, 0.5, 0.4288], ["N", 0.1667, 0.8333, 0.4288], ["N", 0.0, 0.0, 0.4288], ["N", 0.1667, 0.3333, 0.4288], ["N", 0.3333, 0.6667, 0.4288], ["N", 0.3333, 0.1667, 0.4288], ["N", 0.5, 0.5, 0.4288], ["N", 0.6667, 0.8333, 0.4288], ["N", 0.5, 0.0, 0.4288], ["N", 0.6667, 0.3333, 0.4288], ["N", 0.8333, 0.6667, 0.4288], ["N", 0.8333, 0.1667, 0.4288], ["Ga", 0.0, 0.5, 0.3861], ["Ga", 0.1667, 0.8333, 0.3861], ["Ga", 0.0, 0.0, 0.3861], ["Ga", 0.1667, 0.3333, 0.3861], ["Ga", 0.3333, 0.6667, 0.3861], ["Ga", 0.3333, 0.1667, 0.3861], ["Ga", 0.5, 0.5, 0.3861], ["Ga", 0.6667, 0.8333, 0.3861], ["Ga", 0.5, 0.0, 0.3861], ["Ga", 0.6667, 0.3333, 0.3861], ["Ga", 0.8333, 0.6667, 0.3861], ["Ga", 0.8333, 0.1667, 0.3861], ["N", 0.1667, 0.6667, 0.3721], ["N", 0.3333, 1.0, 0.3721], ["N", 0.1667, 0.1667, 0.3721], ["N", 0.3333, 0.5, 0.3721], ["N", 0.5, 0.8333, 0.3721], ["N", 0.5, 0.3333, 0.3721], ["N", 0.6667, 0.6667, 0.3721], ["N", 0.8333, 1.0, 0.3721], ["N", 0.6667, 0.1667, 0.3721], ["N", 0.8333, 0.5, 0.3721], ["N", 0.0, 0.8333, 0.3721], ["N", 1.0, 0.3333, 0.3721], ["H", 0.3333, 1.0, 0.3498], ["H", 0.1667, 0.1667, 0.3498], ["H", 0.3333, 0.5, 0.3498], ["H", 0.5, 0.8333, 0.3498], ["H", 0.6667, 0.6667, 0.3498], ["H", 0.6667, 0.1667, 0.3498], ["H", 0.8333, 0.5, 0.3498], ["H", 0.0, 0.8333, 0.3498], ["H", 1.0, 0.3333, 0.3498], ["Ga", 0.9962, 0.496, 0.0001], ["Ga", 0.1637, 0.8284, 0.9986], ["Ga", 0.003, 0.0034, 0.0019], ["Ga", 0.1672, 0.3349, 0.0016], ["Ga", 0.3301, 0.668, 0.9992], ["Ga", 0.3403, 0.1727, 0.9982], ["Ga", 0.5006, 0.5055, 0.0012], ["Ga", 0.6663, 0.8306, 0.0022], ["Ga", 0.4939, 0.9942, 0.9987], ["Ga", 0.6675, 0.3319, 0.0009], ["Ga", 0.8321, 0.6661, 0.9976], ["Ga", 0.8288, 0.1613, 0.0004], ["N", 0.1635, 0.6634, 0.0141], ["N", 0.3303, 0.9984, 0.0126], ["N", 0.1704, 0.1691, 0.0145], ["N", 0.332, 0.5028, 0.0145], ["N", 0.4984, 0.8319, 0.0136], ["N", 0.5041, 0.339, 0.0142], ["N", 0.6694, 0.6665, 0.015], ["N", 0.8343, 0.9997, 0.015], ["N", 0.6623, 0.1611, 0.0137], ["N", 0.8319, 0.5, 0.014], ["N", 0.0001, 0.8336, 0.0128], ["N", 0.9963, 0.3288, 0.0135], ["Ga", 0.1665, 0.6664, 0.0565], ["Ga", 0.3327, 0.9998, 0.0558], ["Ga", 0.1679, 0.1671, 0.0568], ["Ga", 0.3335, 0.501, 0.0569], ["Ga", 0.4993, 0.8332, 0.0565], ["Ga", 0.5005, 0.3341, 0.0566], ["Ga", 0.6678, 0.6662, 0.057], ["Ga", 0.8338, 0.0003, 0.0572], ["Ga", 0.6657, 0.1655, 0.0566], ["Ga", 0.8329, 0.5005, 0.0564], ["Ga", 0.9999, 0.8327, 0.0561], ["Ga", 0.9994, 0.3329, 0.0566], ["N", 0.0, 0.5, 0.0707], ["N", 0.1667, 0.8333, 0.0707], ["N", 0.0, 0.0, 0.0707], ["N", 0.1667, 0.3333, 0.0707], ["N", 0.3333, 0.6667, 0.0707], ["N", 0.3333, 0.1667, 0.0707], ["N", 0.5, 0.5, 0.0707], ["N", 0.6667, 0.8333, 0.0707], ["N", 0.5, 0.0, 0.0707], ["N", 0.6667, 0.3333, 0.0707], ["N", 0.8333, 0.6667, 0.0707], ["N", 0.8333, 0.1667, 0.0707], ["Ga", 0.0, 0.5, 0.1135], ["Ga", 0.1667, 0.8333, 0.1135], ["Ga", 0.0, 0.0, 0.1135], ["Ga", 0.1667, 0.3333, 0.1135], ["Ga", 0.3333, 0.6667, 0.1135], ["Ga", 0.3333, 0.1667, 0.1135], ["Ga", 0.5, 0.5, 0.1135], ["Ga", 0.6667, 0.8333, 0.1135], ["Ga", 0.5, 0.0, 0.1135], ["Ga", 0.6667, 0.3333, 0.1135], ["Ga", 0.8333, 0.6667, 0.1135], ["Ga", 0.8333, 0.1667, 0.1135], ["N", 0.1667, 0.6667, 0.1275], ["N", 0.3333, 1.0, 0.1275], ["N", 0.1667, 0.1667, 0.1275], ["N", 0.3333, 0.5, 0.1275], ["N", 0.5, 0.8333, 0.1275], ["N", 0.5, 0.3333, 0.1275], ["N", 0.6667, 0.6667, 0.1275], ["N", 0.8333, 1.0, 0.1275], ["N", 0.6667, 0.1667, 0.1275], ["N", 0.8333, 0.5, 0.1275], ["N", 0.0, 0.8333, 0.1275], ["N", 1.0, 0.3333, 0.1275], ["Ga", 0.1667, 0.6667, 0.1703], ["Ga", 0.3333, 1.0, 0.1703], ["Ga", 0.1667, 0.1667, 0.1703], ["Ga", 0.3333, 0.5, 0.1703], ["Ga", 0.5, 0.8333, 0.1703], ["Ga", 0.5, 0.3333, 0.1703], ["Ga", 0.6667, 0.6667, 0.1703], ["Ga", 0.8333, 1.0, 0.1703], ["Ga", 0.6667, 0.1667, 0.1703], ["Ga", 0.8333, 0.5, 0.1703], ["Ga", 0.0, 0.8333, 0.1703], ["Ga", 1.0, 0.3333, 0.1703], ["N", 0.0, 0.5, 0.1842], ["N", 0.1667, 0.8333, 0.1842], ["N", 0.0, 0.0, 0.1842], ["N", 0.1667, 0.3333, 0.1842], ["N", 0.3333, 0.6667, 0.1842], ["N", 0.3333, 0.1667, 0.1842], ["N", 0.5, 0.5, 0.1842], ["N", 0.6667, 0.8333, 0.1842], ["N", 0.5, 0.0, 0.1842], ["N", 0.6667, 0.3333, 0.1842], ["N", 0.8333, 0.6667, 0.1842], ["N", 0.8333, 0.1667, 0.1842], ["Ga", 0.0, 0.5, 0.227], ["Ga", 0.1667, 0.8333, 0.227], ["Ga", 0.0, 0.0, 0.227], ["Ga", 0.1667, 0.3333, 0.227], ["Ga", 0.3333, 0.6667, 0.227], ["Ga", 0.3333, 0.1667, 0.227], ["Ga", 0.5, 0.5, 0.227], ["Ga", 0.6667, 0.8333, 0.227], ["Ga", 0.5, 0.0, 0.227], ["Ga", 0.6667, 0.3333, 0.227], ["Ga", 0.8333, 0.6667, 0.227], ["Ga", 0.8333, 0.1667, 0.227], ["N", 0.1667, 0.6667, 0.241], ["N", 0.3333, 1.0, 0.241], ["N", 0.1667, 0.1667, 0.241], ["N", 0.3333, 0.5, 0.241], ["N", 0.5, 0.8333, 0.241], ["N", 0.5, 0.3333, 0.241], ["N", 0.6667, 0.6667, 0.241], ["N", 0.8333, 1.0, 0.241], ["N", 0.6667, 0.1667, 0.241], ["N", 0.8333, 0.5, 0.241], ["N", 0.0, 0.8333, 0.241], ["N", 1.0, 0.3333, 0.241], ["H", 0.3333, 1.0, 0.2633], ["H", 0.1667, 0.1667, 0.2633], ["H", 0.3333, 0.5, 0.2633], ["H", 0.5, 0.8333, 0.2633], ["H", 0.6667, 0.6667, 0.2633], ["H", 0.6667, 0.1667, 0.2633], ["H", 0.8333, 0.5, 0.2633], ["H", 0.0, 0.8333, 0.2633], ["H", 1.0, 0.3333, 0.2633], ["O", 0.7406, 0.6312, 0.7013], ["O", 0.5581, 0.652, 0.8218], ["O", 0.3209, 0.6607, 0.9583], ["O", 0.2758, 0.3135, 0.6971], ["O", 0.5785, 0.1432, 0.8491], ["O", 0.1928, 0.3491, 0.9606], ["Al", 0.4831, 0.1213, 0.8814], ["O", 0.2255, 0.59, 0.8482], ["O", 0.7437, 0.6784, 0.8887], ["Al", 0.9963, 0.0119, 0.8321], ["Al", 0.5075, 0.8672, 0.8731], ["O", 0.7291, 0.2583, 0.7032], ["Al", 0.1814, 0.1873, 0.9482], ["O", 0.5145, 0.4741, 0.6513], ["O", 0.9539, 0.0356, 0.7538], ["O", 0.04, 0.5038, 0.6532], ["Al", 0.8397, 0.9925, 0.9467], ["O", 0.3901, 0.7361, 0.8965], ["O", 0.6687, 0.6975, 0.7577], ["O", 0.8073, 0.9018, 0.914], ["Al", 0.2229, 0.3253, 0.8898], ["O", 0.7936, 0.1177, 0.9598], ["O", 0.5486, 0.3845, 0.6979], ["Al", 0.5962, 0.5202, 0.8233], ["O", 0.1119, 0.7198, 0.718], ["O", 0.542, 0.8854, 0.7437], ["N", 0.5897, 0.3982, 0.8544], ["O", 0.7233, 0.8789, 0.7056], ["O", 0.3208, 0.4844, 0.9094], ["Al", 0.0451, 0.8251, 0.7292], ["O", 0.5845, 0.4707, 0.9202], ["Hf", 0.4352, 0.2104, 0.7751], ["O", 0.9644, 0.4769, 0.9606], ["O", 0.9391, 0.7589, 0.7602], ["O", 0.6757, 0.9309, 0.7932], ["Al", 0.8142, 0.855, 0.8769], ["O", 0.0128, 0.9673, 0.8695], ["Hf", 0.3334, 0.8669, 0.7431], ["O", 0.9874, 0.1939, 0.7012], ["O", 0.195, 0.9611, 0.7489], ["O", 0.8512, 0.2272, 0.6536], ["Hf", 0.9792, 0.6224, 0.9365], ["O", 0.9094, 0.4499, 0.7491], ["Al", 0.2421, 0.3785, 0.7711], ["Al", 0.4094, 0.3279, 0.674], ["O", 0.1178, 0.2884, 0.652], ["O", 0.9717, 0.984, 0.651], ["O", 0.5036, 0.9886, 0.8996], ["Al", 0.0883, 0.5214, 0.7405], ["O", 0.2286, 0.665, 0.7619], ["Hf", 0.5782, 0.5339, 0.7316], ["N", 0.269, 0.3154, 0.8521], ["Al", 0.0201, 0.35, 0.6739], ["O", 0.3736, 0.4696, 0.745], ["Al", 0.6822, 0.4937, 0.8879], ["Al", 0.1048, 0.0365, 0.7692], ["O", 0.2366, 0.4791, 0.8005], ["Al", 0.4645, 0.0273, 0.8202], ["Hf", 0.7235, 0.2935, 0.7439], ["Hf", 0.31, 0.8245, 0.9275], ["O", 0.6423, 0.2915, 0.9609], ["O", 0.8362, 0.8407, 0.8309], ["Al", 0.5971, 0.0252, 0.7722], ["O", 0.9964, 0.1633, 0.824], ["Al", 0.3331, 0.5143, 0.9469], ["O", 0.0107, 0.922, 0.7024], ["Hf", 0.9428, 0.7347, 0.8015], ["O", 0.5649, 0.0268, 0.6564], ["Al", 0.175, 0.0298, 0.8897], ["Hf", 0.7045, 0.3326, 0.826], ["Hf", 0.2699, 0.6917, 0.8098], ["Hf", 0.1836, 0.6842, 0.6782], ["Al", 0.6694, 0.8285, 0.8237], ["N", 0.347, 0.207, 0.9584], ["O", 0.4738, 0.3663, 0.8048], ["O", 0.1447, 0.804, 0.6532], ["Hf", 0.1065, 0.1311, 0.6795], ["O", 0.2402, 0.2131, 0.7713], ["O", 0.2988, 0.172, 0.6549], ["N", 0.0896, 0.3756, 0.8821], ["O", 0.5509, 0.2296, 0.9111], ["Hf", 0.8266, 0.815, 0.6773], ["O", 0.098, 0.7047, 0.8109], ["Al", 0.6903, 0.2017, 0.6678], ["O", 0.6653, 0.8147, 0.6525], ["O", 0.7825, 0.1874, 0.9038], ["Hf", 0.6865, 0.6812, 0.9346], ["O", 0.3571, 0.7024, 0.6542], ["O", 0.8434, 0.4993, 0.9006], ["O", 0.4814, 0.0871, 0.7463], ["O", 0.4069, 0.9038, 0.7884], ["O", 0.701, 0.8386, 0.9628], ["O", 0.0117, 0.0509, 0.9611], ["O", 0.0649, 0.9563, 0.8038], ["O", 0.8779, 0.3613, 0.8433], ["Hf", 0.7272, 0.8895, 0.7506], ["O", 0.4693, 0.6199, 0.7008], ["Al", 0.391, 0.2594, 0.8406], ["O", 0.596, 0.3813, 0.7534], ["Al", 0.5128, 0.3119, 0.94], ["N", 0.8328, 0.6664, 0.956], ["O", 0.333, 0.1197, 0.8694], ["O", 0.8091, 0.652, 0.6507], ["O", 0.2152, 0.9162, 0.908], ["O", 0.4212, 0.8672, 0.8401], ["Al", 0.2341, 0.5735, 0.8876], ["Al", 0.953, 0.1886, 0.7398], ["Al", 0.2985, 0.4772, 0.7101], ["O", 0.6732, 0.3445, 0.6522], ["O", 0.4751, 0.9712, 0.9572], ["O", 0.3629, 0.1106, 0.8145], ["O", 0.3664, 0.8316, 0.7012], ["O", 0.1366, 0.6308, 0.91], ["N", 0.6217, 0.1892, 0.7921], ["N", 0.1446, 0.4933, 0.7029], ["Al", 0.6763, 0.4983, 0.6706], ["O", 0.1501, 0.7837, 0.9589], ["O", 0.0854, 0.3487, 0.7539], ["Hf", 0.1286, 0.3598, 0.8364], ["O", 0.1725, 0.1702, 0.9099], ["Hf", 0.5263, 0.8107, 0.6843], ["Hf", 0.6408, 0.1341, 0.9352], ["Hf", 0.906, 0.3631, 0.8859], ["O", 0.7676, 0.5473, 0.8114], ["O", 0.7755, 0.132, 0.7507], ["O", 0.4997, 0.5551, 0.9618], ["O", 0.668, 0.88, 0.8617]]}, "definitions": "The barrier for holes is the channel's valence edge less the insulator's, and that for electrons is the insulator's conduction edge less the channel's. By our own rule, the glass's valence edge passes over one filled level for every 20 anions, which in oxides usually puts it 0.2 to 0.7 eV under the highest, and with nitrogen can put it further. Its conduction edge passes over up to as many empty levels that are spread over fewer than ten atoms.", "run_times": ["r²SCAN and HSE06 on the channel's crystal (4 atoms): 11 s on 16 vCPUs (Intel Xeon).", "melt, quench and vibrations of the glass with PET-MAD, 6 runs (118 atoms): 2,426 to 2,753 s each on 4 vCPUs (AMD EPYC).", "r²SCAN relaxation of the glass in the DFT code, 6 runs (118 atoms): 127 to 663 s each on 16 vCPUs (AMD EPYC, Intel Xeon).", "levels of the glass in the DFT code, once with HSE06 and twice with dielectric-dependent PBE0, 6 runs (118 atoms): 351 to 636 s each on 16 vCPUs (AMD EPYC, Intel Xeon).", "melt and quench of the insulator on the channel with PET-MAD, 10 runs (295 atoms): 734 to 1,758 s each on 16 vCPUs (AMD EPYC, Intel Xeon).", "r²SCAN relaxation of the stack in the DFT code, 10 runs (385 atoms): 354 to 720 s each on 16 vCPUs (AMD EPYC, Intel Xeon)."]}